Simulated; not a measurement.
{"formula": "Ag2Al2Te3S", "space_group": "C2", "property": "Seebeck coefficient against doping and temperature", "of": {"carriers": "electrons"}, "method": {"name": "Boltzmann equation at a constant relaxation time, on HSE06's bands with spin–orbit coupling, as our own script fitted them to its levels and r²SCAN's", "program": "The DFT code and BoltzTraP2 26.3.1", "known_error": "In our only tests with gaps over 1 eV in r²SCAN, on three oxides and TiCoSb, whose gaps reach 2.2 eV, it fell short of all 14 measured coefficients, typically by a third."}, "notes": ["BoltzTraP2 interpolated the bands from 175 k-points that symmetry leaves distinct, and misses further points near the edges by about 3 meV.", "Each mass is that of one parabolic band with as many electrons and the same conductivity or Seebeck coefficient.", "The values without an axis are for grains of all orientations side by side. In so low a symmetry the axes are the conductivity's principal ones, which are found anew at each doping and temperature.", "While one sign of carrier conducts, the coefficient depends on how the relaxation time changes with energy, and not on its length. The second set of values has scattering in proportion to the density of states, which in doped crystals missed measurements by more, nearly always falling short, and sometimes had the wrong sign.", "Doping only moves the Fermi level in the static crystal's bands, which is crude at 10²¹ per cm³. Phonon drag and polarons are left out, and whether the crystal can be so doped or so heated isn't calculated.", "The remaining notes are on the crystal's structure and ground state.", "r²SCAN+rVV10 puts Cu's and Ag's filled d levels too high, so such a compound's gap is typically 0.6 to 1.1 eV too narrow, and can close."], "caution": "Some of these results are doubtful; see the notes after them.", "structure": {"cell": {"a": 12.931, "b": 6.252, "c": 6.12, "beta": 116.75}, "sites": [["Ag", "4c", 0.1121, 0, 0.8313], ["Al", "4c", 0.1183, 0.4647, 0.3849], ["Te", "2a", 0, 0.7032, 0], ["Te", "4c", 0.2476, 0.2207, 0.2635], ["S", "2b", 0, 0.2751, 0.5]], "relaxed_in": "r²SCAN+rVV10", "starting_structure": "a calculated one, made by putting other elements into a structure from the Materials Project or the Crystallography Open Database and relaxing it with the learned potential PET-OMat"}, "values": {"net_doping_per_cm3": [1e+18, 1e+19, 1e+20, 1e+21], "seebeck_coefficient_microvolt_per_K": {"300 K": [-279, -111, -30, null], "600 K": [-370, -184, -63, null], "900 K": [-429, -239, -102, null]}, "seebeck_coefficient_with_scattering_by_density_of_states_microvolt_per_K": {"300 K": [-228, -72, -9, null], "600 K": [-314, -132, -17, null], "900 K": [-365, -176, -30, null]}, "seebeck_coefficient_by_axis_microvolt_per_K": {"best conducting": {"300 K": [-278, -110, -29, null], "600 K": [-370, -184, -62, null], "900 K": [-428, -237, -98, null]}, "second": {"300 K": [-278, -111, -31, null], "600 K": [-370, -185, -65, null], "900 K": [-430, -240, -104, null]}, "third": {"300 K": [-279, -110, -30, null], "600 K": [-370, -185, -64, null], "900 K": [-430, -240, -103, null]}}, "conductivity_over_relaxation_time_1e18_per_ohm_m_s": {"300 K": [0.14, 1.4, 10, null], "600 K": [0.13, 1.3, 10, null], "900 K": [0.12, 1.2, 9.6, null]}, "conductivity_over_relaxation_time_by_axis_1e18_per_ohm_m_s": {"best conducting": {"300 K": [0.15, 1.5, 11, null], "600 K": [0.14, 1.4, 10, null], "900 K": [0.13, 1.3, 10, null]}, "second": {"300 K": [0.14, 1.3, 9.9, null], "600 K": [0.13, 1.2, 9.7, null], "900 K": [0.12, 1.2, 9.4, null]}, "third": {"300 K": [0.14, 1.3, 9.9, null], "600 K": [0.13, 1.2, 9.7, null], "900 K": [0.12, 1.1, 9.3, null]}}, "fermi_level_above_the_conduction_band_bottom_eV": {"300 K": [-0.01, 0.08, 0.35, null], "600 K": [-0.09, 0.05, 0.34, null], "900 K": [-0.19, 0.01, 0.31, null]}, "conductivity_mass_in_electron_masses": {"300 K": [0.2, 0.21, 0.28, null], "600 K": [0.21, 0.22, 0.28, null], "900 K": [0.23, 0.24, 0.29, null]}, "seebeck_mass_in_electron_masses": {"300 K": [0.18, 0.19, 0.22, null], "600 K": [0.19, 0.19, 0.23, null], "900 K": [0.2, 0.21, 0.26, null]}, "highest_power_factor_over_relaxation_time_1e10_W_per_m_K2_s": {"300 K": 1.7, "600 K": 6.2, "900 K": 16}, "doping_at_that_power_factor_per_cm3": {"300 K": 7e+18, "600 K": 2e+20, "900 K": 3e+20}, "seebeck_coefficient_at_that_power_factor_microvolt_per_K": {"300 K": -134, "600 K": -58, "900 K": -87}, "with_a_coefficient_of_at_least_100_microvolt_per_K": {"highest_power_factor_over_relaxation_time_1e10_W_per_m_K2_s": {"600 K": 4.6, "900 K": 9.9}, "doping_at_that_power_factor_per_cm3": {"600 K": 2e+19, "900 K": 1e+20}, "seebeck_coefficient_at_that_power_factor_microvolt_per_K": {"600 K": -135, "900 K": -100}}, "gap_of_these_bands_eV": 2.05}, "ground_state": {"method": "r²SCAN+rVV10", "program": "dft", "energy_above_hull_meV_per_atom": 37, "magnetic_order": "none"}, "notes_on_the_results": {"notes": ["The bands are r²SCAN's, corrected by a fit to HSE06's own levels at 49 k-points. Near the edges the fit misses a point that is left out of it by about 3 meV, on average.", "The bands have a gap of 2.05 eV, against a gap of 1.65 eV in r²SCAN with spin–orbit coupling.", "Within 0.3 eV of their bottom, the conduction bands have minima at Γ (one valley).", "A null Seebeck coefficient at one doping is where the Fermi level would lie over 0.5 eV beyond the gap, which wasn't calculated.", "The highest power factor is sought among the dopings of 10¹⁷ to 10²¹ per cm³ that give the coefficient the carriers' own sign, and leave the Fermi level within 0.5 eV of the gap. At 600 and 900 K it is still rising at one of those limits. At 600 and 900 K its coefficient is under 100 μV/K in size, so the carriers' own conduction of heat would leave a poor thermoelectric."]}, "run_times": {"this_property": ["r²SCAN single point, 2 runs (8 atoms): 8 s (48 k-points) and 11 s (180 k-points) on 4 vCPUs.", "r²SCAN single point with band energies, 2 runs (8 atoms, 48 k-points): 8 s (bands at 5 k-points) and 20 s (bands at 106 k-points) on 4 vCPUs (Intel Xeon 6975P-C).", "r²SCAN+SOC single point with band energies, 5 runs (8 atoms, 48 k-points): from 9 s (bands at 7 k-points) to 28 s (bands at 82 k-points) on 16 vCPUs (AMD EPYC), summing to 90 s.", "Gaussian-process model of a hybrid's correction to the bands, 3 runs: 1 to 2 s each on 4 vCPUs (AMD EPYC), summing to 5 s.", "HSE06+SOC single point with band energies, 2 runs (8 atoms, 16 k-points, light settings): 1.7 min (bands at 19 k-points) and 2.4 min (bands at 23 k-points) on 16 vCPUs (AMD EPYC).", "BoltzTraP2, band interpolation and Boltzmann transport (8 atoms, 14 bands, 175 irreducible k-points): 32 s on 4 vCPUs (AMD EPYC).", "BoltzTraP2, band interpolation and search for valleys (8 atoms, 14 bands, 175 irreducible k-points): 21 s on 4 vCPUs (AMD EPYC).", "Together these used 97 vCPU-minutes."]}}